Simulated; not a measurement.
{"formula": "Sr2RhBiN", "space_group": "P4/mmm", "property": "magnetic ground state among collinear orders", "method": {"name": "r²SCAN+rVV10", "program": "dft", "known_error": "On metals with no moment on V to Ni or in an f shell in our tests, it told rightly whether a magnet has a net moment or is an antiferromagnet in 4 of 7, gave moments to 7 of 18 that have no magnetic order, and made weak magnets' moments several times too large. Its competing phases and elements may have used any of our builds. Put on one zero, their energies agreed within 0.13 meV per atom in nine of ten, but about one magnetic run in fifty ended in another state."}, "notes": ["The moments are spins alone, and a site's is that within a sphere whose radius is about 0.4 of its atom's shortest bond.", "The values leave out spin–orbit coupling."], "caution": "Some of these results are doubtful; see the notes after them.", "values": {"magnetic_order": "antiferromagnetic", "kind_of_order_is_decided_in_this_method": false, "net_moment_μB_per_formula_unit": 0.0, "site_moments_μB": {"Rh": [0.19, -0.19]}, "list_of_orders": [{"order": "the ground state's order (spins opposed in all of the Rh–Rh pairs at 3.77 Å and half at 5.65 Å)", "energy_meV_per_magnetic_atom": -6.2}, {"order": "spins opposed in all of the Rh–Rh pairs at 3.77 Å and all at 5.65 Å", "energy_meV_per_magnetic_atom": -3.1}, {"order": "spins opposed in all of the Rh–Rh pairs at 3.77 Å and none at 5.65 Å", "energy_meV_per_magnetic_atom": -1.6}, {"order": "no moments", "energy_meV_per_magnetic_atom": 0}]}, "structure": {"cell": {"a": 5.687, "c": 3.75}, "sites": [["Sr", "2e", 0, 0.5, 0.5], ["Rh", "1a", 0, 0, 0], ["Bi", "1c", 0.5, 0.5, 0], ["N", "1b", 0, 0, 0.5]], "relaxed_in": "r²SCAN+rVV10", "starting_structure": "a calculated one from the Alexandria database"}, "ground_state": {"method": "r²SCAN+rVV10", "program": "dft", "energy_above_hull_meV_per_atom": 69}, "notes_on_the_results": {"notes": ["By their coarse meshes of k-points, the list's energies can be several meV off.", "The magnetic order is undecided, since the lowest states are too close to rank with confidence. The values are for one of them. Spins are opposed in all of the Rh–Rh pairs at 3.75 Å. The spins form alternating (101) layers, 3.1 Å apart. The pairs that N bridges at over 140° are Rh–N–Rh at 3.75 Å (180°), all opposed. Only some starts reach its moments, and DFT often gives such a metal moments that the real one lacks, so this one's may not be real.", "This is the lowest state found from seven collinear starts. The list's distances and energies, per Rh, are from rougher runs with fewer k-points, on the structure relaxed from parallel spins. With the two compared states relaxed and with the full k-points, this state lies 2.1 meV per Rh below the state without moments."]}}